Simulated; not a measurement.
{"formula": "TaS3", "space_group": "P2_1/m", "property": "infrared spectrum", "method": {"name": "r²SCAN+rVV10, from the harmonic vibrations at Γ and the Born charges, with the response to a field in r²SCAN", "program": "dft", "known_error": "In our tests of r²SCAN on 200 measured infrared and Raman lines of 41 crystals, half of the frequencies were within 1.6% and nine in ten within 7%, soft ones worst, but no intensity was compared with a measurement."}, "notes": ["By symmetry, the optical modes are 16Ag + 8Bg, seen in Raman spectra alone; and 7Au + 14Bu, seen in infrared spectra alone.", "Only a few kinds of bond are examined in naming a mode's motion, so it may also stretch others.", "The lines are at their harmonic, transverse frequencies. Stability away from Γ wasn't calculated. Intensities are areas, averaged over directions and for a mole of the formula as it's written. A relative one has the largest as 100, and is null where symmetry forbids the line. Brackets give the direction of the field that is absorbed. Only the main shares of the kinetic energy are given.", "The values leave out spin–orbit coupling.", "The remaining notes are on the crystal's structure and ground state.", "A crystal with this formula and space group has been made, but this one began from another, predicted structure, and needn't have the same arrangement of atoms."], "caution": "Some of these results are doubtful; see the notes after them.", "values": {"infrared_active_lines": 21, "strongest_line_cm-1": null}, "structure": {"cell": {"a": 9.404, "b": 3.386, "c": 9.869, "beta": 107.43}, "sites": [["Ta", "2e", 0.0529, 0.25, 0.3294], ["Ta", "2e", 0.37, 0.25, 0.8078], ["S", "2e", 0.1157, 0.25, 0.6028], ["S", "2e", 0.4307, 0.25, 0.0896], ["S", "2e", 0.5901, 0.25, 0.3679], ["S", "2e", 0.7387, 0.25, 0.6007], ["S", "2e", 0.7983, 0.25, 0.1297], ["S", "2e", 0.9188, 0.25, 0.8396]], "relaxed_in": "r²SCAN+rVV10", "starting_structure": "a guess, made by putting other elements into another crystal's structure, and relaxing or resizing it with learned potentials"}, "ground_state": {"method": "r²SCAN+rVV10", "program": "dft", "energy_above_hull_meV_per_atom": 8, "magnetic_order": "none"}, "notes_on_the_results": {"notes": ["In r²SCAN+rVV10 the gap is only 0.14 eV, under the 0.3 eV that we ask of an infrared spectrum. So the spectrum's numbers are only as calculated, and none but the number of lines counts as a value.", "The Born charges, as means over directions and each element's atoms, are 3.45 for Ta and −1.15 for S. A line's dipole needn't follow from the mean Born charges, since their principal values run from 0.65 to 6.98 for Ta and from −3.09 to 4.91 for S.", "The remaining notes are on the crystal's structure and ground state.", "The crystal lies 8 meV per atom above another structure of this formula, a measured one (COD 4514335) in space group P2_1/m too but with its atoms arranged differently.", "In r²SCAN+rVV10, a gap as narrow as this crystal's is often half the real one, or less."]}, "run_times": {"this_property": ["r²SCAN+rVV10 finite-difference Γ-point phonons with their ground state (16 atoms, 140 k-points): 3.2 min on 16 vCPUs (AMD EPYC).", "r²SCAN DFPT permittivity and Born charges with their ground state (16 atoms, 140 k-points, 540-point k-mesh for the density and further k-points of its own for the field's response): 6.9 min on 16 vCPUs (AMD EPYC).", "Together these used 2.7 vCPU-hours."]}}